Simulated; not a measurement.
{"step": "Al(CH3CH(CH2)CH3)3Cl* + RhCl2* → Al(CH3CH(CH2)CH3)2Cl* + Rh(CH3CH(CH2)CH3)Cl2*", "abbreviations": {"CH3CH(CH2)CH3": "isobutyl, C4H9"}, "face": "RhAl(110)", "about": "Part of a network of reactions for the thermal atomic layer deposition of RhAl on itself. The slab was cut from the crystal at rev-vdW-DF2's lattice (a = 2.990 Å), and is 6.4 Å thick, with its lowest 50% of atoms held and Al and Rh outermost. In rev-vdW-DF2 it had the lowest surface energy of 8 endings of 5 low-index faces that aren't polar, each in its smallest cell, at chemical potentials midway between those of the film's equilibria with its two neighbouring solids. In rev-vdW-DF2's tests of this slab with Cl, CO and an adatom, a finer k-mesh than the energies' moved an energy of adsorption by up to 0.04 eV (2.3%), a wider cell (where the site was the same) by 0.009 eV (0.5%), and more held layers by 0.06 eV (3.7%), where the percentages are of those energies' mean size.", "method": "Plane-wave PAW DFT in our DFT code. rev-vdW-DF2 made the structures and vibrations, from starts that learned potentials proposed, and r²SCAN+rVV10, optB88-vdW and RPBE are single points on those structures. optB88-vdW is close kin to rev-vdW-DF2, so their agreement shows little, and RPBE has no dispersion, so it binds large fragments too weakly. A star marks what is adsorbed. Each fragment is alone in its cell on a clean face, where a film that grows is crowded and rough. Energies are electronic, with no zero-point energy unless they say so. The slab is Al56Rh56, with its lowest 56 atoms held, in a cell of 1.77 nm² by 27.5 Å, with a dipole correction. Its k-mesh is 2×2 shifted for structures and 2×2 shifted for energies, which are extrapolated from a Gaussian smearing of 0.2 eV. Each energy had a search for lower electronic states. rev-vdW-DF2's also tested for a magnet, and the other methods have spin only where it found one. Wavenumbers are with the slab held still, so by the reduced mass the stretch of a bond to one of its atoms is too low, by up to about half where that atom is much the lighter. Reactants and products are each at their lowest found, and apart, from runs that aren't among those timed here. Atoms count as bonded within 1.22 times the sum of their covalent radii plus 0.1 Å, and hollows of different stacking aren't told apart.", "search": "The learned potential PET-MAD began 36 scans and 80 guesses with the bonds half made, and refined the lowest, which it also tried at 24 other places. Another learned potential climbed from 32 copies of the lowest tops. DFT tried 3 of the lowest paths, and a lower one may exist. Moves between sites and conformers are taken to be faster than the step. One calculator jumped between all these structures, which is the likely cause of any warning on its trajectory's energy.", "known_errors": ["Against 15 barriers of small molecules on Ru, Rh, Ir and NiAl, derived from measurements (three are those of functionals that match molecular beams, one of them RPBE), the mean absolute error was 0.41 eV (46% of the mean size) in rev-vdW-DF2, 0.50 (55%) in r²SCAN+rVV10, 0.35 (39%) in optB88-vdW and 0.16 (18%) in RPBE. On average rev-vdW-DF2 put the 7 from the gas 0.56 eV (77%) too low, the 5 splittings on the surface 0.29 eV (31%) too low and the 3 recombinations 0.28 eV (22%) too high. In rev-vdW-DF2, 29 differences between them of over 0.2 eV (0.87 on average) were 58% off, and 86% had the right sign. So rev-vdW-DF2 missed our pass mark (0.2 eV and 25%, with differences under 50% off and 85% right in sign). RPBE met it. Trends between faces are barely tested. No measured case had a halogen, a precursor or a large ligand, or was on Mo or a silicide.", "In all 26 whole reactions that were checked against tabulated enthalpies (of metal halides, carbonyls and RuO₄), all four methods put the way from the gaseous precursor to the film too far uphill, by a mean 1.6 to 1.9 eV a molecule (47% to 57% of the mean size). Their spread doesn't show this error, and how it's shared among the steps is unknown.", "A random 162 steps were searched again on PET-MAD alone, about three times as hard and from another seed. In rev-vdW-DF2 its top was over 0.1 eV lower (about 14% of a typical barrier) in 24, and that much higher in 11. Only 10 of the lower ones were converged saddles that lead to the products, and those were at most 0.5 eV lower.", "As a test of the program alone, VASP made r²SCAN+rVV10 single points on the same structures for 1099 steps of smaller fragments without spin. Its barriers differed from our DFT code's by a mean 0.004 eV (0.6% of their mean size), and by at most 0.03."], "outcome": "The top is a saddle that was converged on DFT's forces, with a negative curvature along its mode. DFT relaxations from its two sides gave the structures before and after it. Those could stop at 0.05 eV/Å, so either may be a shelf and no true minimum.", "reaction_energy_eV": {"rev-vdW-DF2": -0.84, "r²SCAN+rVV10": -0.86, "optB88-vdW": -0.74, "RPBE": -0.6, "range": "0.26 eV, 34% of their mean size (0.12 eV without RPBE)", "signs": "agree"}, "in_rev-vdW-DF2": {"apart": {"Al(CH3CH(CH2)CH3)3Cl*": "H to 1 Rh (×2); Cl to 1 Al", "RhCl2*": "Rh to 2 Al and 2 Rh; Cl to 1 Rh (×2)", "Al(CH3CH(CH2)CH3)2Cl*": "Al to 1 Al and 1 Rh; Cl to 1 Al and 1 Rh", "Rh(CH3CH(CH2)CH3)Cl2*": "Rh to 2 Al and 2 Rh; Cl to 1 Rh (×2)"}, "along_the_path": {"before": {"eV_against_the_top_on_the_structures_mesh": -0.1, "parting_Al1–C15_Å": 2.04, "forming_C15–Rh42_Å": 3.34, "bonded": "Rh to 2 Al and 2 Rh; Cl to 1 Al and 1 Rh (×2)"}, "top": {"eV_against_the_top_on_the_structures_mesh": 0.0, "parting_Al1–C15_Å": 2.24, "forming_C15–Rh42_Å": 2.48, "bonded": "Rh to 2 Al and 2 Rh; Cl to 1 Al and 1 Rh (×2)"}, "after": {"eV_against_the_top_on_the_structures_mesh": -1.47, "parting_Al1–C15_Å": 5.01, "forming_C15–Rh42_Å": 2.07, "bonded": "Rh to 2 Al and 2 Rh; Cl to 1 Rh; Cl to 1 Al and 1 Rh"}}, "at_the_top": {"bonds_to_the_slab_Å": {"Rh42–Al(s)": [2.46, 2.48], "Rh42–Rh(s)": [2.88, 3.1], "Cl43–Al(s)": [2.58], "Cl43–Rh(s)": [2.65], "Cl44–Al(s)": [2.53], "Cl44–Rh(s)": [2.59]}, "own_bonds_Å": {"Al1–C2": 2.05, "C2–H4": 1.14, "C2–C5": 1.54, "C5–C7": 1.53, "C5–C11": 1.53, "Al1–C15": 2.24, "C15–C18": 1.53, "C18–C20": 1.54, "C18–C24": 1.53, "Al1–C28": 2.0, "C28–C31": 1.54, "C31–C33": 1.53, "C31–C37": 1.53, "Al1–Cl41": 2.18, "C15–Rh42": 2.48, "Rh42–Cl43": 2.4, "Rh42–Cl44": 2.37}, "bader_charge_e": -1.74, "bader_charges_e": {"Al1": 2.26, "C2": -0.6, "C5": 0.07, "C7": 0.02, "C11": 0.02, "C15": -0.55, "C18": 0.09, "C20": 0.01, "C24": 0.02, "C28": -0.65, "C31": 0.09, "C33": 0.01, "C37": 0.02, "Cl41": -0.81, "Rh42": -0.31, "Cl43": -0.53, "Cl44": -0.53}, "work_function_eV": {"clean": 5.02, "with_it": 5.39}, "d_band_centre_of_the_bonded_atoms_when_clean_eV": -1.62, "largest_move_of_a_slab_atom_Å": 0.11}}, "notes": ["Whatever has over nine atoms other than H is in a wider cell than the rest. Each energy is taken against its own cell's clean slab.", "Past the top further bonds part, to give Al(CH3CH(CH2)CH3)2Cl2* + Rh(CH3CH(CH2)CH3)Cl*, so the path doesn't end at the equation's products, and any backward rate follows only from detailed balance."], "run_times": ["a search for a fragment's poses with the learned potential PET-MAD (153 atoms): 748 s on 16 vCPUs (AMD EPYC).", "a search for a step's saddles with the learned potential PET-MAD (156 atoms): 7,344 s on 16 vCPUs (Intel Xeon).", "rev-vdW-DF2 search for a saddle and its ends in our DFT code, with the learned potential PET-MAD choosing the steps, 2 runs (156 atoms): 356 to 11,450 s each on 16 vCPUs (AMD EPYC, Intel Xeon).", "rev-vdW-DF2 relaxation of a slab in our DFT code (112 atoms): 67 s on 16 vCPUs (AMD EPYC).", "rev-vdW-DF2 single point on a slab in our DFT code, with a search for lower electronic states, 3 runs (112 to 156 atoms): 45 to 536 s each on 16 vCPUs (AMD EPYC, Intel Xeon).", "r²SCAN+rVV10 single point on a slab in our DFT code, with a search for lower electronic states, 2 runs (112 to 156 atoms): 139 to 244 s each on 16 vCPUs (AMD EPYC).", "optB88-vdW single point on a slab in our DFT code, with a search for lower electronic states, 2 runs (112 to 156 atoms): 38 to 82 s each on 16 vCPUs (AMD EPYC).", "RPBE single point on a slab in our DFT code, with a search for lower electronic states, 2 runs (112 to 156 atoms): 48 to 117 s each on 16 vCPUs (AMD EPYC, Intel Xeon).", "searches for saddles and their ends with a learned potential, and not DFT (156 atoms): 37 s on one shared H100.", "rev-vdW-DF2 force constants of an adsorbate by finite differences in our DFT code, 8 runs (156 atoms): 1,046 to 4,157 s each on 16 vCPUs (AMD EPYC, Intel Xeon)."]}